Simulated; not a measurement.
{"formula": "La2Ir4CuP3", "space_group": "P-4m2", "property": "orbital make-up of the electronic states", "method": {"name": "r²SCAN, with Löwdin's projections of the states", "program": "our DFT code", "known_error": "In our tests on 61 crystals, our DFT code and VASP agreed within 0.05 eV on a centre and 1 point on a share nine times in ten, but another choice of orbitals often changes a share by 10 to 60% of itself, and typically moves a centre by 0.1 eV, or by 0.3 for an early metal's d and 0.7 for a metal's p."}, "notes": ["Our DFT code projects the states on free atoms' orbitals, made orthogonal by Löwdin's method, and our own script averages over energy, so counts and shares are approximate.", "A shell's centre is the mean energy of the middle 80% of its filled states, over all its element's atoms, and its marks are the means around their 10% and 90% points. Its count includes its share of the bonds, so a formally empty shell has one too.", "Energies are from the Fermi level, and states are counted down to −12 eV, or −17 for La 5d and P 3p. A shell may have gaps between its marks, so its centre is a mean and needn't be a level. Weight in a distant band can pull a mark far out, and the centre too.", "Densities of states are of both spins, and are converged to about 5%, except beside narrow peaks and in dips. Those at the Fermi level are averaged over about 0.1 eV, so beside a steep edge they take in its tail.", "The rest of the states lies in shells that aren't named, such as most elements' outer s, or in no orbital, as between the atoms. Most metals' empty p shells aren't projected on, so their neighbours' counts and shares take in part of that weight.", "The d shell of La is wide enough to take in part of the neighbours' states, so its weight in the filled states and at the Fermi level can be too high.", "The f shell of La is empty in the free atom, so its count is mixed in from other states, and its weight in the filled states and at the Fermi level depends much on the projection.", "These states are calculated without spin–orbit coupling, which would split Ir 5d."], "structure": {"cell": {"a": 4.143, "c": 9.888}, "sites": [["La", "2g", 0, 0.5, 0.2587], ["Ir", "1a", 0, 0, 0], ["Ir", "1b", 0.5, 0.5, 0], ["Ir", "2g", 0, 0.5, 0.6309], ["Cu", "1c", 0.5, 0.5, 0.5], ["P", "1d", 0, 0, 0.5], ["P", "2g", 0, 0.5, 0.8642]], "relaxed_in": "r²SCAN", "starting_structure": "a calculated one from the Alexandria database"}, "values": {"filled_shells": {"La 5d": {"electrons_per_atom": 2.3, "centre_eV": -3.42, "lower_mark_eV": null, "upper_mark_eV": -0.7}, "La 4f": {"electrons_per_atom": 0.2, "centre_eV": -2.36, "lower_mark_eV": -5.6, "upper_mark_eV": -0.5}, "Ir 5d": {"electrons_per_atom": 7.9, "centre_eV": -3.53, "lower_mark_eV": -6.1, "upper_mark_eV": -1.4}, "Cu 3d": {"electrons_per_atom": 9.7, "centre_eV": -3.32, "lower_mark_eV": -4.6, "upper_mark_eV": -1.6}, "P 3p": {"electrons_per_atom": 3.5, "centre_eV": -5.32, "lower_mark_eV": -7.4, "upper_mark_eV": -1.4}}, "states_at_the_fermi_level_per_eV_per_atom": 0.31, "mean_states_per_eV_per_atom_in_ranges_from_the_fermi_level": {"−1.5 to 0 eV": 0.51, "−0.3 to 0 eV": 0.26, "0 to 0.3 eV": 0.43, "0 to 1.5 eV": 0.5}, "shares_at_the_fermi_level_percent": {"Ir 5d": 40, "La 5d": 22, "P 3p": 16, "Cu 3d": 5, "La 4f": 4, "the rest": 13}, "states_at_the_fermi_level_per_eV_per_atom_of_its_element": {"La 5d": 0.34, "La 4f": 0.067, "Ir 5d": 0.31, "Cu 3d": 0.14, "P 3p": 0.17}}, "ground_state": {"method": "r²SCAN", "program": "our DFT code", "energy_above_hull_meV_per_atom": 49, "magnetic_order": "none"}, "notes_on_the_results": {"notes": ["Part of La 5d lies far down, among the s bands, which pull its lower mark down to −9.1 eV, so that isn't given as a value.", "Within 1.5 eV of the Fermi level the density of states, per eV and atom and averaged over about 0.1 eV, is highest (1.01) at +0.50 eV. It stays above half of that from +0.23 to +0.68 eV. Within 1.5 eV of the Fermi level it is lowest (0.24) at −0.30 eV."]}, "run_times": {"this_property": ["Our DFT code, r²SCAN single point with density of states (10 atoms, 324 k-points, 1,792-point k-mesh for the density of states): 27 s on 16 vCPUs (AMD EPYC)."]}}